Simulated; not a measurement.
{"formula": "YAlIrO6", "space_group": "P-31c", "property": "altermagnetism and spin splitting", "method": {"name": "r²SCAN", "program": "dft", "known_error": "Its classing of a given order agreed with a second analysis for all 137 antiferromagnets in our tests, so it is as sure as the calculated order and structure."}, "notes": ["These values belong to the calculated collinear order, which may well not be the real one, and another order would have others.", "The values leave out spin–orbit coupling.", "The remaining notes are on the crystal's structure and ground state.", "The magnetic orders were compared without spin–orbit coupling, which is strong on Ir, and can change which is lowest.", "r²SCAN can choose the wrong magnetic order, or give one to a crystal that really has none."], "caution": "The crystal's structure or ground state is in some doubt; see the notes after the results.", "values": {"is_altermagnet": false, "largest_spin_moment_within_a_sphere_μB": 1.11}, "structure": {"cell": {"a": 5.009, "c": 9.732}, "sites": [["Y", "2b", 0, 0, 0], ["Al", "2c", "1/3", "2/3", 0.25], ["Ir", "2d", "2/3", "1/3", 0.25], ["O", "12i", 0.0043, 0.3643, 0.143]], "relaxed_in": "r²SCAN", "starting_structure": "a calculated one from the Alexandria database"}, "ground_state": {"method": "r²SCAN", "program": "dft", "energy_above_hull_meV_per_atom": 18, "magnetic_order": "antiferromagnetic", "kind_of_order_is_decided_in_this_method": false}, "notes_on_the_results": {"notes": ["In the calculated order, spins are opposed in 2/3 of the Ir–Ir pairs at 5.01 Å and in 1/3 at 5.66 Å. The real crystal's pattern can be another.", "It isn't an altermagnet, since a translation takes one spin's atoms to the other's, which makes the two spins' bands the same at every k-point. None of the orders that were searched is one.", "The remaining notes are on the crystal's structure and ground state.", "The magnetic order is undecided, since the states that were compared may fill their orbitals differently.", "Without a U, the gap in r²SCAN of a compound with moments on an open d shell can be several times too narrow."]}}